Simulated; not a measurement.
{"formula": "BaP3", "space_group": "P2_1/c", "property": "band gap", "method": {"name": "HSE06, without phonons or spin–orbit coupling, but for the values that name the coupling", "program": "dft", "known_error": "In our tests on 150 semiconductors to which it gave 1 to 4 eV, HSE06 missed the measured gap by 0.3 eV on average, and was up to about 1 eV too narrow in ionic ones."}, "notes": ["HSE06's band edges were sought on its k-mesh, at points where the ground state's bands lie at or near their edges, and where its own levels pointed to a narrower gap. So a place that symmetry doesn't fix is usually taken from those bands, and is only rough.", "Coordinates of k are in the reciprocal axes of the conventional cell.", "The remaining notes are on the crystal's structure and ground state.", "A real form can lie above another if it is made at high pressure or temperature. DFT can also misrank two forms, as r²SCAN puts rutile above anatase, and hcp Co above bcc."], "structure": {"cell": {"a": 6.501, "b": 7.761, "c": 8.189, "beta": 104.83}, "sites": [["Ba", "4e", 0.1891, 0.1131, 0.3027], ["P", "4e", 0.1967, 0.7284, 0.5421], ["P", "4e", 0.3102, 0.5396, 0.1865], ["P", "4e", 0.4612, 0.6311, 0.4443]], "relaxed_in": "r²SCAN+rVV10", "starting_structure": "a calculated one from the Materials Project"}, "values": {"band_gap_eV": 2.05, "gap_type": "indirect", "valence_top_at": "near k = (0.5, 0.44, 0)", "conduction_bottom_at": "near k = (0.5, 0.01, −0.48)", "least_direct_gap_eV": 2.16, "least_direct_gap_at": "near k = (0.5, 0.37, 0)", "band_gap_with_spin_orbit_eV": 2.05}, "ground_state": {"method": "r²SCAN+rVV10", "program": "dft", "energy_above_hull_meV_per_atom": 12, "band_gap_eV": 1.59, "magnetic_order": "none"}, "notes_on_the_results": {"notes": ["Spin–orbit coupling doesn't change the gap in r²SCAN on this structure, and so is taken not to change HSE06's.", "The remaining notes are on the crystal's structure and ground state.", "The crystal lies 12 meV per atom above another structure of this formula, one from the Materials Project in space group C2/m."]}, "run_times": {"this_property": ["HSE06 single point with band energies (16 atoms, 24 k-points, bands at 11 k-points): 2.1 min on 16 vCPUs (AMD EPYC).", "r²SCAN single point (16 atoms, 24 k-points): 7 s on 4 vCPUs (Intel Xeon).", "r²SCAN single point (16 atoms, 96 k-points): 4 s on 16 vCPUs (AMD EPYC).", "r²SCAN single point with band energies, 3 runs (16 atoms, 24 k-points): from 9 s (bands at 37 k-points) to 15 s (bands at 97 k-points) on 16 vCPUs, summing to 39 s.", "r²SCAN+SOC single point with band energies (16 atoms, 24 k-points, with a search for the band edges): 10 min on 16 vCPUs (AMD EPYC).", "Together these used 3.4 vCPU-hours.", "Of these, the runs added for a study of the band edges with spin–orbit coupling used 2.9 vCPU-hours."]}}